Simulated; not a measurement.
{"formula": "MgSi16O32", "space_group": "P2/m", "property": "surface energy and band edges", "of": {"face": "(0 0 1)", "termination": "2 O, with Si2O at 1.09 Å, Si2O at 1.31 Å and 2 O at 1.49 Å beneath it as cut"}, "method": {"name": "r²SCAN on a slab, with HSE06 for the band edges that are marked so", "program": "dft", "known_error": "In our tests on ten faces, ionisation energies were on average 0.4 eV off in HSE06 and 0.8 in r²SCAN, and up to 1.1 and 1.7 too low (MgO), and seven faces' affinities 0.3 and 0.4 eV off on average, and up to 0.9 and 1.2; the surface energy is untested."}, "notes": ["The band edges are the crystal's own, and leave out the face's states in the gap.", "The cut breaks 4.9 Si–O (1.62 Å) bonds per nm², for the two new faces together.", "The slab is bare and stoichiometric. A learned potential (PET-OMat) chose its cut and starting positions, from which r²SCAN relaxed it, with its middle held. A reconstruction may have been missed.", "The remaining notes are on the crystal's structure and ground state.", "The gap in r²SCAN is typically 20 to 30% too narrow, by our tests."], "caution": "Some of these results are doubtful; see the notes after them.", "structure": {"cell": {"a": 9.867, "b": 8.345, "c": 10.042, "beta": 90.14}, "sites": [["Mg", "1a", 0, 0, 0], ["Si", "4o", 0.1383, 0.1877, 0.6545], ["Si", "4o", 0.1558, 0.3127, 0.3689], ["Si", "4o", 0.3451, 0.3128, 0.8671], ["Si", "4o", 0.3637, 0.1878, 0.1556], ["O", "2m", 0.1714, 0, 0.6365], ["O", "2m", 0.3323, 0, 0.1365], ["O", "2n", 0.1258, 0.5, 0.344], ["O", "2n", 0.3748, 0.5, 0.8424], ["O", "4o", 0.0233, 0.2104, 0.3274], ["O", "4o", 0.1899, 0.284, 0.5245], ["O", "4o", 0.2144, 0.2575, 0.7835], ["O", "4o", 0.2833, 0.2561, 0.282], ["O", "4o", 0.3166, 0.284, 0.0237], ["O", "4o", 0.4755, 0.2105, 0.8202]], "relaxed_in": "r²SCAN", "starting_structure": "a calculated one from the Materials Project", "slab": {"atoms": 147, "thickness_A": 30.1, "surface_cell": {"a": 8.35, "b": 9.87, "gamma": 90.0}}}, "values": {"surface_energy_J_per_m2": 0.71, "ionisation_energy_eV": 4.37, "electron_affinity_eV": 1.55, "ionisation_energy_hse06_eV": 4.62, "electron_affinity_hse06_eV": 1.37, "gap_at_face_eV": 1.78, "filled_surface_states_above_valence_top_eV": 0.81, "empty_surface_states_below_conduction_bottom_eV": 0.24, "tensile_surface_stress_averaged_over_directions_N_per_m": -1.2, "outer_atoms_move_out_from_slab_middle_A": {"O": -0.98}}, "ground_state": {"method": "r²SCAN", "program": "dft", "energy_above_hull_meV_per_atom": 87, "magnetic_order": "none"}, "notes_on_the_results": {"notes": ["Relaxing forms new Si–O bonds of 1.65 Å in place of severed ones.", "It moves O atoms by up to 2.2 Å, so the values are of a face that has rearranged, and may no longer end as it was cut.", "The surface stress isn't converged with thickness: a thinner slab gives -0.8 N/m."]}, "run_times": {"this_property": ["The learned potential PET-OMat, first guess at the structure, which DFT may not use (49 atoms): 15 s on 4 vCPUs (AMD EPYC).", "The learned potential PET-OMat, screening and relaxations of candidate slabs, 6 runs: from 9 s (at most 128 atoms) to 21 min (at most 128 atoms, 9 faces) on 16 vCPUs (AMD EPYC), summing to 50 min.", "r²SCAN relaxation in a fixed cell, 7 runs (cell with vacuum): from 37 s (98 atoms, 4 k-points, 6 steps) to 3.6 min (147 atoms, 12 k-points, 9 steps) on 16 vCPUs (AMD EPYC), summing to 15 min.", "r²SCAN single point, 19 runs: from 11 s (49 atoms, 18 k-points) to 16 min (245 atoms, 21 k-points, cell with vacuum) on 16 vCPUs (AMD EPYC), summing to 57 min.", "r²SCAN single point with band energies, 5 runs: from 9 s (49 atoms, 12 k-points, bands at 1 k-point) to 8.8 min (147 atoms, 30 k-points, bands at 14 k-points, cell with vacuum) on 16 vCPUs (AMD EPYC), summing to 18 min.", "HSE06 single point with band energies (49 atoms, 12 k-points, bands at 4 k-points): 30 s on 32 vCPUs (AMD EPYC).", "HSE06 single point, 2 runs (98 atoms, 4 k-points, cell with vacuum): 91 s to 4.0 min each on 16 vCPUs (AMD EPYC).", "Together these used 39 vCPU-hours.", "These runs were for 5 cuts of its faces together."]}}